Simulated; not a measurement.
{"formula": "SrDy2Al2O7", "space_group": "I4/mmm", "property": "lattice thermal conductivity", "of": {"temperature_K": 300}, "method": {"name": "harmonic phonons by finite displacements in r²SCAN", "program": "Our DFT code for the forces and phonopy 4.13 for the interpolation, with our own scripts for the force constants and sums", "known_error": "In our tests of r²SCAN, 11 of 136 crystals with a measured structure had an imaginary mode, and in 7 crystals whose lowest mode was at 20i to 73i cm⁻¹, VASP's lay within 9 cm⁻¹ of it."}, "notes": ["Wavevectors q are in the reciprocal axes of the conventional cell.", "Our tests of these vibrations against measurement had no crystal with a partly filled 4f shell in the core.", "The remaining notes are on the crystal's structure and ground state.", "Dy is calculated as trivalent, with its 4f electrons held in the core, so their moment and levels are left out. Its PAW file is pslibrary's, regenerated with an added f projector that was set by agreement with VASP.", "The gap in r²SCAN is usually too narrow, but the 4f levels that are left out, above all Pr's and Tb's, can really lie inside a wide gap, and make the real one narrower still."], "caution": "Some of these results are doubtful; see the notes after them.", "values": {"conductivity_W_per_m_K": null}, "structure": {"cell": {"a": 3.689, "c": 19.473}, "sites": [["Sr", "2a", 0, 0, 0], ["Dy", "4e", 0, 0, 0.1816], ["Al", "4e", 0, 0, 0.4036], ["O", "2b", 0, 0, 0.5], ["O", "4e", 0, 0, 0.2952], ["O", "8g", 0, 0.5, 0.1059]], "relaxed_in": "r²SCAN", "starting_structure": "a calculated one from the Open Quantum Materials Database"}, "ground_state": {"method": "r²SCAN", "program": "our DFT code", "energy_above_hull_meV_per_atom": 0, "magnetic_order_without_4f_moments": "none"}, "notes_on_the_results": {"notes": ["No conductivity was calculated, since the Boltzmann equation needs every phonon to be real.", "There are imaginary modes at 2 of the 10 wavevectors that were calculated. The lowest calculated mode is 108i cm⁻¹ at q = (1/2, 1/2, 0). It has 64% of its kinetic energy on O and 34% on Dy, and moves the atoms mostly perpendicular to c. O moves furthest. So the crystal would distort at 0 K, unless zero-point motion prevents it. Heat can make such a structure stable, which harmonic phonons can't show."]}, "run_times": {"this_property": ["Our DFT code, r²SCAN single point (12 atoms, 256 k-points): 27 s on 4 vCPUs (AMD EPYC).", "Our DFT code, r²SCAN single point, 75 runs: from 9 s (12 atoms, 256 k-points) to 63 s (48 atoms, 64 k-points) on 16 vCPUs, summing to 38 min.", "Our DFT code, r²SCAN DFPT permittivity and Born charges with their ground state (12 atoms, 72 k-points, 72-point k-mesh for the field's response in a reduced basis, 400-point k-mesh for the sum of the electric susceptibility): 1.9 min on 4 vCPUs (AMD EPYC).", "phonopy, phonon spectrum and thermal properties from given force constants (12 atoms): 4 s on 4 vCPUs (AMD EPYC).", "phonopy, phonon density of states from given force constants (12 atoms): 3 s on 4 vCPUs (AMD EPYC).", "Together these used 10 vCPU-hours."]}}